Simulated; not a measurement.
{"formula": "Ag14AlSn", "space_group": "Amm2", "property": "Mössbauer parameters", "of": {"nucleus": "119Sn"}, "method": {"name": "r²SCAN", "program": "dft", "known_error": "In our tests its isomer shifts missed 27 measured ones by 0.12 mm/s on average, and its splittings were typically a quarter off, and too large for tin(II)."}, "notes": ["The parameters are for atoms at rest. Velocities are for the γ ray of 23.87 keV.", "The isomer shift is against CaSnO₃ or SnO₂, from the density at the nucleus by a straight line that is fitted to the measured shifts of 27 sites. How well it ranks similar crystals hasn't been tested.", "Spin–orbit coupling is left out, which can move the gradients at and beside Sn. In our tests it moved some heavy elements' by next to nothing, and Bi's in Bi₂Se₃ by over half.", "The remaining notes are on the crystal's structure and ground state.", "r²SCAN puts grey tin, the reference for Sn, about 0.1 eV per atom too far below white tin, the metal (against the real difference in Mehl et al., arXiv:2010.07168). So a metal's formation energy can be about 0.1 eV too high for each Sn atom, as our fit to measured intermetallics also finds, with a wide scatter. That changes its energy above the hull only where elemental Sn is a competing phase."], "caution": "Some of these results are doubtful; see the notes after them.", "values": {"sites": {"Sn": {"isomer_shift_mm_per_s": 2.07, "quadrupole_splitting_mm_per_s": null}}}, "structure": {"cell": {"a": 9.489, "b": 5.879, "c": 10.077}, "sites": [["Ag", "2a", 0, 0, 0], ["Ag", "2a", 0, 0, 0.5004], ["Ag", "4c", 0.2442, 0, 0.1671], ["Ag", "4c", 0.252, 0, 0.6695], ["Ag", "4d", 0, 0.2481, 0.75], ["Ag", "4e", 0.5, 0.2485, 0.0846], ["Ag", "8f", 0.2487, 0.2456, 0.9182], ["Al", "2b", 0.5, 0, 0.8339], ["Sn", "2b", 0.5, 0, 0.3349]], "relaxed_in": "r²SCAN", "starting_structure": "a calculated one from the Alexandria database"}, "ground_state": {"method": "r²SCAN", "program": "dft", "energy_above_hull_meV_per_atom": 34, "magnetic_order": "none"}, "notes_on_the_results": {"notes": ["At Sn the quadrupole splitting comes out as 0.08 mm/s in size. That isn't given as a value, since a coarser mesh of k-points changes it by 0.07 mm/s."]}, "run_times": {"this_property": ["r²SCAN single point with electric field gradients, 2 runs (16 atoms): 31 s (336 k-points) and 52 s (847 k-points) on 16 vCPUs (Intel Xeon)."]}}